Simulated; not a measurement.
{"formula": "BaRhF5", "space_group": "C2/c", "property": "orbital make-up of the electronic states", "method": {"name": "r²SCAN, with Löwdin's projections of the states", "program": "our DFT code", "known_error": "In our tests on 61 crystals, our DFT code and VASP agreed within 0.05 eV on a centre and 1 point on a share nine times in ten, but another choice of orbitals often changes a share by 10 to 60% of itself, and typically moves a centre by 0.1 eV, or by 0.3 for an early metal's d and 0.7 for a metal's p."}, "notes": ["Our DFT code projects the states on free atoms' orbitals, made orthogonal by Löwdin's method, and our own script averages over energy, so counts and shares are approximate.", "A shell's centre is the mean energy of the middle 80% of its filled states, over all its element's atoms, and its marks are the means around their 10% and 90% points. Its count includes its share of the bonds, so a formally empty shell has one too.", "What a shell has below the lowest energy that is counted, as in the 2s bands of N, O and F, is left out, so its count can be short.", "Energies are from the valence-band top, and states are counted down to −12 eV, or −17 for Ba 5p. A shell may have gaps between its marks, so its centre is a mean and needn't be a level. Weight in a distant band can pull a mark far out, and the centre too.", "The shares of the highest filled and the lowest empty state are means over any states that are degenerate with them. Those within 0.3 eV can differ, since a flatter band nearby can outweigh that state.", "The rest of the states lies in shells that aren't named, such as most elements' outer s, or in no orbital, as between the atoms. Most metals' empty p shells aren't projected on, so their neighbours' counts and shares take in part of that weight.", "The empty d shell of Ba is projected on for the shares, and not for the counts.", "The d shell of Ba is wide enough to take in part of the neighbours' states, so its weight in the filled states can be too high.", "These states are calculated without spin–orbit coupling, which would split Ba 5p."], "caution": "The crystal's structure or ground state is in some doubt; see the notes after the results.", "structure": {"cell": {"a": 9.84, "b": 7.193, "c": 7.913, "beta": 115.03}, "sites": [["Ba", "4e", 0, 0.4513, 0.25], ["Rh", "4a", 0, 0, 0], ["F", "4e", 0, 0.0683, 0.25], ["F", "8f", 0.0209, 0.2711, 0.9716], ["F", "8f", 0.2181, 0.0331, 0.6177]], "relaxed_in": "r²SCAN", "starting_structure": "a calculated one from the Alexandria database"}, "values": {"filled_shells": {"Ba 5p": {"electrons_per_atom": 5.9, "centre_eV": -11.04, "lower_mark_eV": -11.3, "upper_mark_eV": -9.2}, "Rh 4d": {"electrons_per_atom": 7.0, "centre_eV": -1.98, "lower_mark_eV": -6.0, "upper_mark_eV": -0.1}, "F 2p": {"electrons_per_atom": 5.7, "centre_eV": -4.19, "lower_mark_eV": -6.1, "upper_mark_eV": -2.5}}, "shares_within_0.3_eV_of_the_valence_band_top_percent": {"Rh 4d": 71, "F 2p": 27, "Ba 5d": 1, "the rest": 1}, "shares_within_0.3_eV_of_the_conduction_band_bottom_percent": {"Rh 4d": 74, "F 2p": 16, "Ba 5d": 1, "the rest": 9}, "shares_of_the_highest_filled_state_percent": {"Rh 4d": 70, "F 2p": 29, "the rest": 1}, "shares_of_the_lowest_empty_state_percent": {"Rh 4d": 76, "F 2p": 14, "Ba 5d": 1, "the rest": 9}}, "ground_state": {"method": "r²SCAN", "program": "our DFT code", "energy_above_hull_meV_per_atom": 118, "magnetic_order": "none"}, "notes_on_the_results": {"notes": ["The highest energy at which Ba 5p holds most of the states is −10.85 eV, and the next band begins 3.25 eV above that.", "The remaining notes are on the crystal's structure and ground state.", "The crystal lies 118 meV per atom above another structure of this formula, one built by analogy with a form of BaMnF₅, in space group P2_12_12_1.", "In our tests on compounds of Rh, Ir, Pd, Pt or Au with oxygen or a halogen, so narrow a gap in r²SCAN was typically 45 to 65% narrower than HSE06's, which may itself be too wide."]}, "run_times": {"this_property": ["Our DFT code, r²SCAN single point with density of states, 2 runs (14 atoms, 100 k-points, 800-point k-mesh for the density of states): 27 to 31 s each on 16 vCPUs (AMD EPYC).", "Of these, the runs added for the analysis of the shells (methods run: r²SCAN) used 7.2 vCPU-minutes.", "Of these, the runs added for the analysis of the band edges (methods run: r²SCAN) used 8.3 vCPU-minutes.", "A calculation may also rest on runs that weren't added for it."]}}